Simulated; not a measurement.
{"material": "Al(001) on N-ended TaN(10−12) (tungsten carbide structure)", "family": "metal films on ceramics with which they would react", "design": {"metal": "Al(001)", "substrate": "theta-TaN(10-12):N"}, "interface": "Al(001) on N-ended TaN(10−12) (tungsten carbide structure)", "metal_structure": "fcc", "model": "A clean film on a clean face, at 0 K. It is strained to a common cell with at least six of its atoms to a layer, and never to a smaller one or a multiple of that, even where the two lattices match, so it usually meets the face at many different sites. The work of adhesion is the work to part them, or twice the metal's surface energy if that is less. The contact angle follows from it by the Young–Dupré equation.", "method": "r²SCAN+rVV10 with PAW at 450 eV, in the DFT code. The learned potential PET-MAD searched for the face's reconstruction and the film's placing, and DFT relaxed the lowest that it found, with the ceramic's lower half held and the film's outer layers rigid. There is no dipole correction. Each material's crystal and surface energy, and an insulator's band edges, were calculated once beforehand, and aren't among this design's timed runs.", "check_against_measurements": {"summary": "This method failed its check. On 45 pairs that would react, changes in the work of adhesion were 1.3 J/m² from those of liquid drops, mostly read at second hand, where 0.45 was allowed and predicting none gives 0.94. Under half of the large changes had the right sign. The drops' works were divided by 0.78, for temperature. A real drop lies on the products of its reaction, while this film lies on the unreacted crystal. The angle was not scored, and the height and any barrier are unchecked.", "properties": {}}, "warnings": ["This face's ending names its highest atoms, or an ionic crystal's highest cation, which needn't make up its whole outer plane."], "caution": "Some of these results are doubtful; see the notes after them.", "work_of_adhesion_J_per_m2": 2.39, "work_to_part_J_per_m2": 2.74, "work_to_part_before_sides_relax_J_per_m2": 5.47, "work_to_part_by_PET_MAD_J_per_m2": 2.54, "given_back_as_sides_relax_J_per_m2": {"film": 0.78, "ceramic": 1.95}, "contact_angle_degrees": 0, "metal_surface_energy_J_per_m2": 1.2, "ceramic_surface_energy_mean_of_both_faces_J_per_m2": 3.75, "first_layer_above_highest_ceramic_atom_angstrom": 1.11, "first_layer_to_nearest_ceramic_atom": {"Al–N": {"least_angstrom": 1.91, "mean_angstrom": 2.29, "film_atoms": 9, "film_atoms_near_the_least": 6, "near_means_within_angstrom": 0.35}, "Al–Ta": {"least_angstrom": 2.59, "mean_angstrom": 2.76, "film_atoms": 9, "film_atoms_near_the_least": 9, "near_means_within_angstrom": 0.35}}, "in_the_top_angstrom_of_a_cell_of_the_bare_face": "1 N and 1 Ta", "area_angstrom2": 68.4, "film_principal_strains": [-0.0208, -0.0249], "angle_as_laid_between_film_shortest_in_plane_bond_and_face_shortest_repeat_degrees": 44.9, "k_mesh": [3, 3, 1], "crystals": ["TaN is indexed in P-6m2, with a = 2.930 Å, c = 2.880 Å, as DFT relaxed it. It started from the Crystallography Open Database's entry 1538016, which PET-MAD relaxed first."], "structure_relaxed_by_PET_MAD": {"cell_angstrom": [[7.844, -2.618, 0.0], [2.585, 7.855, 0.0], [0.0, 0.0, 26.947]], "elements": ["N", "N", "N", "N", "Ta", "Ta", "Ta", "Ta", "N", "N", "N", "N", "Ta", "Ta", "Ta", "Ta", "N", "N", "N", "N", "Ta", "Ta", "Ta", "Ta", "N", "N", "N", "N", "Ta", "Ta", "Ta", "Ta", "N", "N", "N", "N", "Ta", "Ta", "Ta", "Ta", "N", "N", "N", "N", "Ta", "Ta", "Ta", "Ta", "N", "N", "N", "N", "Ta", "Ta", "Ta", "Ta", "Al", "Al", "Al", "Al", "Al", "Al", "Al", "Al", "Al", "Al", "Al", "Al", "Al", "Al", "Al", "Al", "Al", "Al", "Al", "Al", "Al", "Al", "Al", "Al", "Al", "Al", "Al", "Al", "Al", "Al", "Al", "Al", "Al", "Al", "Al", "Al"], "positions_angstrom": [[7.224, -1.283, 13.695], [5.88, 1.311, 13.68], [3.208, 6.575, 13.685], [4.627, 3.883, 13.635], [2.593, 4.562, 12.99], [9.091, 4.581, 12.958], [3.871, 1.918, 12.976], [5.215, -0.642, 12.931], [1.947, 0.966, 12.383], [8.483, 0.998, 12.404], [5.899, 6.17, 12.368], [7.162, 3.682, 12.36], [7.888, -0.95, 11.663], [6.57, 1.699, 11.687], [3.957, 6.867, 11.697], [5.233, 4.254, 11.632], [3.261, 3.272, 11.273], [1.962, 5.898, 11.274], [4.587, 0.666, 11.25], [5.924, -1.94, 11.249], [1.341, 3.957, 10.421], [7.883, 3.966, 10.401], [2.654, 1.327, 10.414], [3.983, -1.285, 10.4], [0.708, 0.349, 9.978], [7.238, 0.362, 9.978], [4.596, 5.59, 9.966], [5.914, 2.968, 9.963], [3.988, 3.642, 9.161], [2.674, 6.26, 9.161], [5.303, 1.024, 9.161], [6.618, -1.595, 9.161], [2.048, 2.667, 8.696], [8.577, 2.667, 8.696], [3.362, 0.049, 8.696], [7.262, 5.286, 8.696], [7.942, 0.71, 7.897], [6.628, 3.328, 7.897], [1.413, 0.71, 7.897], [5.313, 5.946, 7.897], [4.684, 2.351, 7.48], [3.369, 4.969, 7.48], [5.998, -0.267, 7.48], [9.898, 4.969, 7.48], [2.724, 3.007, 6.587], [9.253, 3.007, 6.587], [4.038, 0.388, 6.587], [7.938, 5.625, 6.587], [0.755, 2.019, 6.297], [7.284, 2.019, 6.297], [2.07, -0.6, 6.297], [5.97, 4.637, 6.297], [6.636, 0.052, 5.5], [5.322, 2.67, 5.5], [0.107, 0.052, 5.5], [4.007, 5.289, 5.5], [14.243, 5.074, 15.287], [14.274, 2.37, 13.872], [15.859, 7.907, 15.057], [11.671, 5.779, 14.134], [10.943, 3.162, 15.427], [12.9, 8.16, 15.303], [16.658, 3.604, 15.374], [15.994, 0.912, 15.395], [18.121, 5.93, 14.147], [16.108, 5.552, 17.312], [15.186, 2.872, 17.453], [14.39, 0.259, 17.451], [13.515, 6.533, 17.477], [12.682, 3.919, 17.298], [11.869, 1.285, 17.339], [10.879, 7.361, 17.026], [10.04, 4.774, 17.385], [9.192, 2.082, 17.446], [14.392, 4.715, 19.452], [13.53, 2.097, 19.452], [15.254, 7.334, 19.452], [11.777, 5.588, 19.452], [10.916, 2.97, 19.452], [12.639, 8.206, 19.452], [17.007, 3.843, 19.452], [16.145, 1.224, 19.452], [17.868, 6.461, 19.452], [16.13, 5.588, 21.447], [15.269, 2.97, 21.447], [14.407, 0.352, 21.447], [13.516, 6.461, 21.447], [12.654, 3.843, 21.447], [11.792, 1.224, 21.447], [10.901, 7.334, 21.447], [10.039, 4.715, 21.447], [9.178, 2.097, 21.447]]}, "structure_relaxed_by_DFT": {"cell_angstrom": [[7.844, -2.618, 0.0], [2.585, 7.855, 0.0], [0.0, 0.0, 26.947]], "elements": ["N", "N", "N", "N", "Ta", "Ta", "Ta", "Ta", "N", "N", "N", "N", "Ta", "Ta", "Ta", "Ta", "N", "N", "N", "N", "Ta", "Ta", "Ta", "Ta", "N", "N", "N", "N", "Ta", "Ta", "Ta", "Ta", "N", "N", "N", "N", "Ta", "Ta", "Ta", "Ta", "N", "N", "N", "N", "Ta", "Ta", "Ta", "Ta", "N", "N", "N", "N", "Ta", "Ta", "Ta", "Ta", "Al", "Al", "Al", "Al", "Al", "Al", "Al", "Al", "Al", "Al", "Al", "Al", "Al", "Al", "Al", "Al", "Al", "Al", "Al", "Al", "Al", "Al", "Al", "Al", "Al", "Al", "Al", "Al", "Al", "Al", "Al", "Al", "Al", "Al", "Al", "Al"], "positions_angstrom": [[7.253, -1.267, 13.715], [5.911, 1.316, 13.659], [3.235, 6.601, 13.676], [4.694, 3.922, 13.658], [2.625, 4.568, 12.982], [9.125, 4.593, 12.912], [3.895, 1.948, 12.963], [5.232, -0.627, 12.904], [1.956, 0.974, 12.39], [8.492, 1.001, 12.404], [5.911, 6.176, 12.365], [7.179, 3.688, 12.349], [7.907, -0.941, 11.642], [6.587, 1.71, 11.665], [3.978, 6.876, 11.679], [5.251, 4.266, 11.618], [3.291, 3.289, 11.268], [1.993, 5.921, 11.258], [4.618, 0.686, 11.244], [5.946, -1.929, 11.221], [1.358, 3.965, 10.42], [7.901, 3.973, 10.39], [2.668, 1.337, 10.413], [3.997, -1.275, 10.395], [0.726, 0.359, 9.986], [7.255, 0.37, 9.985], [4.616, 5.603, 9.975], [5.935, 2.979, 9.97], [3.988, 3.642, 9.161], [2.674, 6.26, 9.161], [5.303, 1.024, 9.161], [6.618, -1.595, 9.161], [2.048, 2.667, 8.696], [8.577, 2.667, 8.696], [3.362, 0.049, 8.696], [7.262, 5.286, 8.696], [7.942, 0.71, 7.897], [6.628, 3.328, 7.897], [1.413, 0.71, 7.897], [5.313, 5.946, 7.897], [4.684, 2.351, 7.48], [3.369, 4.969, 7.48], [5.998, -0.267, 7.48], [9.898, 4.969, 7.48], [2.724, 3.007, 6.587], [9.253, 3.007, 6.587], [4.038, 0.388, 6.587], [7.938, 5.625, 6.587], [0.755, 2.019, 6.297], [7.284, 2.019, 6.297], [2.07, -0.6, 6.297], [5.97, 4.637, 6.297], [6.636, 0.052, 5.5], [5.322, 2.67, 5.5], [0.107, 0.052, 5.5], [4.007, 5.289, 5.5], [14.241, 5.214, 15.212], [14.326, 2.321, 13.793], [15.86, 7.878, 15.02], [11.675, 5.795, 14.112], [11.061, 3.07, 15.353], [12.879, 8.15, 15.256], [16.59, 3.548, 15.276], [16.133, 0.724, 15.265], [18.13, 5.95, 14.121], [16.144, 5.559, 17.19], [15.17, 2.886, 17.354], [14.488, 0.262, 17.316], [13.537, 6.539, 17.378], [12.695, 3.958, 17.194], [11.936, 1.268, 17.261], [10.882, 7.296, 16.919], [10.014, 4.716, 17.247], [9.247, 2.01, 17.351], [14.421, 4.702, 19.393], [13.559, 2.084, 19.393], [15.283, 7.321, 19.393], [11.806, 5.575, 19.393], [10.945, 2.957, 19.393], [12.668, 8.193, 19.393], [17.036, 3.83, 19.393], [16.174, 1.211, 19.393], [17.897, 6.448, 19.393], [16.159, 5.575, 21.388], [15.298, 2.957, 21.388], [14.436, 0.338, 21.388], [13.545, 6.448, 21.388], [12.683, 3.83, 21.388], [11.821, 1.211, 21.388], [10.93, 7.321, 21.388], [10.068, 4.702, 21.388], [9.207, 2.084, 21.388]]}, "work_of_adhesion_is_capped": "The calculated work to part is larger than the metal's own work of cohesion, so the work of adhesion is the latter. The work to part is the interface's, and a margin of under about 0.1 J/m² doesn't settle which would break first.", "notes_on_the_results": {"warnings": ["The first layer's atoms have moved sideways against one another by 0.5 Å in rms, so that layer has turned or rearranged under the rest of the film, and the results are for that structure. In PET-MAD this placing takes 2.54 J/m² to part, against a median of 2.32 for all 16.", "The first layer has been pulled out of shape. For 1 of its 9 Al, the nearest atom of the film's other layers is 3.70 Å away, against 2.79 Å as it was laid. Parting the film just behind that layer wasn't calculated.", "In every placing that PET-MAD tried, some atom left its layer, so this interface is not abrupt.", "By PET-MAD's energies of known phases, these two would react, by 0.35 eV an atom. This is their contact before any new phase has grown."]}, "run_times": ["search of a film's placings with PET-MAD (92 atoms): 125 s on 16 vCPUs (AMD EPYC).", "r²SCAN+rVV10 relaxation of a slab, 5 runs (36 to 92 atoms): 62 to 700 s each on 16 vCPUs (Intel Xeon)."]}